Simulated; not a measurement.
{"film": "amorphous In–Ga–Zn oxide (In:Ga:Zn = 3:2:1)", "defect": "an added H₂ molecule", "series": "H₂ molecules in amorphous In–Ga–Zn oxide (In:Ga:Zn = 3:2:1), from site to site", "method": "Plane-wave PAW DFT in our DFT code, at the one k-point (¼, ¼, ¼) and at the film's own fixed lattice. r²SCAN found the structures, with the middle of a smooth cutoff at 330 eV in the searches and then at 540 eV. HSE06, DD-PBE0 and HISS are single points at those structures, at 510 eV. DD-PBE0 has 1/ε∞ = 0.267 of exact exchange, by the film's calculated ε∞, and HISS is a double range-separated hybrid. An even number of electrons was relaxed without spin, and then tested for a lower magnetic state in r²SCAN, but in the hybrids only at saddles with a narrow gap. \"HSE06, relaxed\" is no single point, but has each structure converged again in HSE06. At each charge DFT relaxed starting structures about the site, and for a full shell that stayed there a learned potential proposed more. The lowest form at the site was taken, which needn't be the lowest in the cell. Where hops were searched, it then settled, step by step, into any lower minimum that it reaches with its electrons kept, either over less than 0.2 eV or, if that minimum is no hop away, by a way no higher than its lowest hop. Values are for the settled form unless they say otherwise. Only intact H₂ was searched, and a split pair may lie lower. Its turning is treated as a harmonic vibration, which is crude in a wide void. A formation energy has the Fermi level at the conduction edge, counts O from ½O₂ and H from ½H₂ at rest, and has Kumagai and Oba's correction for a charge's images. A level (q/q′) is the Fermi level at which those charges tie. Levels are counted from the same method's conduction edge in the perfect cell, with its atoms at rest, so a negative one is in the gap and a positive one in the band. That edge is at Γ, from a 2×2×2 mesh. Electrons that spread over more than a quarter of the atoms are the band's, and give no value. Atoms' shares and charges, lengths and harmonic wavenumbers are r²SCAN's. A free energy adds the ideal gas and three modes for each atom that comes or goes, and no other change in the film's vibrations or edges. To see whether the glass itself had relaxed, each full shell's form was undone, with any missing O put back in the best of up to 25 holes. A form one hop away wasn't, and may include such a gain. It's the end of one of the lowest few hops, and others may end lower. In, Ga and Zn count as bonded to O within 2.65, 2.35 and 2.5 Å, and to H within 2.45, 2.2 and 2.25. A bond to O is broken or made if it passes that by 0.15 Å on both sides. Coordinates are in Å from the O, the vacant site, the H or the middle of two H.", "film's_making": "The film is modelled by 8 cubic, periodic and stoichiometric cells of 174 atoms, with no surface and no hydrogen of their own. A learned potential cooled each from a melt, at 10 K/ps from 1,900 to 700 K, at no pressure. r²SCAN relaxed the cells to zero pressure, though a cube keeps a shear stress of about 1 GPa, and aged them: it put a vacancy (neutral, and +2) or a proton at each O, or a hydride beside each metal atom, relaxed, undid that and relaxed again, and kept any form that was over 0.04 eV lower with no O–O or metal–metal bond. A wider search can still find lower ones. A sputtered or ALD film isn't made so, and its structure may differ.", "known_errors": "At 34 sites r²SCAN's search was repeated with twice the effort and another seed. Of their 60 forms, 49 kept their energy within 0.05 eV. Seven came out lower, by up to 0.4 eV (about 30% of r²SCAN's gap), and four higher, by up to 0.75. Forms in five compositions were relaxed again in cells eight times as large, in r²SCAN at the lower cutoff and with no new search. Some bare vacancies then gave their electrons to the band, and fell by 0.4 to 1.5 eV (30% of r²SCAN's gap or more), so the small cell can hold forms that a film wouldn't. They were all three neutral ones whose filled level lay within 0.3 eV of the conduction edge, three of 13 from there to 0.7, and seven of nine at +1 within 0.6, but none of 13 deeper forms. With electrons kept at the defect, 39 levels moved by 0.05 eV (root mean square; 4% of that gap), and 81 formation energies by 0.06, but 20 others, in which more than five atoms move over 0.5 Å, by 0.18 (15%). At the same structures, 16 r²SCAN levels differed in VASP by 0.04 eV, and 40 formation energies by 0.07 (root mean squares; 3 and 5% of the gap). From each method's conduction edge, 29 levels lay on average 0.57 eV higher in r²SCAN than in the RPA with G₀W₀'s edge, and 0.40 higher in HSE06 (19 and 14% of G₀W₀'s gap). DD-PBE0's and HISS's differed from the RPA's by 2 and 5% of it (root mean squares), though their gaps are 17% wider.", "lab_check": "We found no measured energy of H₂ in such a film, so that is unchecked. In crystalline ZnO, r²SCAN's harmonic H–H stretch was 1.4% under the one that measured lines imply.", "cell": {"atoms": "In36 Ga24 Zn12 O102", "side_Å": 12.99, "film's_density_g/cm³": 6.15}, "site": "cell 3, site 88, an O that was chosen beside its cell's widest void", "cell's_gap_eV": {"r²SCAN": 1.45, "HSE06": 2.5, "DD-PBE0": 3.36, "HISS": 3.44, "HSE06, relaxed": 2.59}, "charges": [{"charge": "0", "starting_structures": "33", "hydrogen_is": "H₂", "hydrogen": [{"nearest_O_Å": 2.473, "other_H_Å": 0.751, "Bader_charge_e": -0.1}, {"nearest_O_Å": 2.074, "other_H_Å": 0.751, "Bader_charge_e": 0.08}], "from_the_chosen_site_Å": 2.55, "film's_change": {"furthest_move": "O by 0.10 Å"}, "atoms_within_3.5_Å_xyz": "H 0.18 -0.23 -0.23; H -0.18 0.23 0.23; O -0.95 1.33 1.81; O 0.92 -1.98 1.48; O 0.08 0.28 -2.65; O -2.65 0.23 -0.57; Ga -2.26 -1.53 -0.23; In 1.77 1.25 -1.86; Zn 0.68 2.35 1.60; O 1.39 2.56 -0.22; Zn -1.85 0.65 -2.29; O -1.14 -2.45 -1.35; O 2.93 -0.07 -0.77; O -2.00 -1.67 1.58; Zn 0.01 -1.71 -2.64; Zn -1.22 -0.20 2.90; In 2.50 -1.95 0.06; Ga -0.61 -2.89 1.76", "H's_wavenumbers_cm⁻¹": [4214, 633, 522, 417, 393, 361], "formation_energy_eV": {"r²SCAN": 0.16, "HSE06": 0.26, "DD-PBE0": 0.25, "HISS": 0.18, "HSE06, relaxed": 0.27}, "to_add_for_a_free_energy_eV": {"for its H, against 0.05 bar of H₂": {"100 °C": 0.61, "250 °C": 0.83, "400 °C": 1.04}}}], "note_on_the_runs": "A run of rough relaxations has up to four, with the time of all and the steps of the longest.", "run_times": ["rough r²SCAN relaxations of a search, in our DFT code, 11 runs (174 to 176 atoms): 50 to 519 s each on 8 vCPUs (AMD EPYC).", "relaxations with a learned potential, and not DFT (176 atoms): 7 s on one shared H100.", "r²SCAN relaxation and single point, in our DFT code, 2 runs (174 to 176 atoms): 190 to 221 s each on 8 vCPUs (AMD EPYC).", "single points in HSE06, DD-PBE0, HISS, with the search for lower states, in our DFT code (176 atoms): 61 s on one H100.", "HSE06 relaxation and single point, in our DFT code (176 atoms): 34 s on one H100.", "r²SCAN force constants by finite differences, in our DFT code (176 atoms): 831 s on 8 vCPUs (Intel Xeon).", "the molecule H₂ in each method, in our DFT code (2 atoms): 179 s on 8 vCPUs (AMD EPYC).", "single points in HSE06, DD-PBE0, HISS, with the search for lower states, in our DFT code (174 atoms): 47 s on one H200.", "HSE06 relaxation and single point, in our DFT code (174 atoms): 20 s on one H200.", "single points in r²SCAN, HSE06, DD-PBE0, HISS, with the search for lower states, in our DFT code (174 atoms): 126 s on one H200.", "single points in HSE06, with the search for lower states, in our DFT code (174 atoms): 36 s on one H200."]}